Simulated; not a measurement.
{"material": "amorphous SiO₂/largely crystalline HfO₂ with an oxide layer of 75% Ac and 25% Gd", "family": "dipole layers between amorphous silica and largely crystalline hafnia", "design": {"dopant": "Gd", "codopant": "Ac", "share": 75}, "added_cations_1e14_per_cm2": {"Ac": 5.44, "Gd": 1.81}, "method": "Learned potentials made this structure. NEP89 quenched the two films, and PET-MAD relaxed them, and then, with every mass set to 25 u, melted the middle of the stack at 5000 K, held it at 3200 K for 4.5 ps, cooled it to 1400 K in 9 ps and then to 100 K, and relaxed it. r²SCAN in VASP at 420 eV (PAW, Γ point, dipole correction) then relaxed it for up to 12 steps, towards 0.12 eV/Å. Atoms tagged 0 stayed where the potentials put them, and those tagged 2 moved as one body. A threshold shift is the vacuum step of a blank, which is the same stack with a layer of HfO₂, less this stack's. The learned potential is poor for open 4f shells, so it melted Y in place of Gd, and only the DFT relaxation tells the two apart. There Gd is trivalent, with its 4f electrons held in the core, so their levels are left out of the gap. Our DFT code has no PAW file of Eu, Gd or Yb with 4f in the core, so VASP calculated these cells. The undoped ones are our DFT code's.", "check_against_measurements": "This method missed its check: for six elements, differences between mean shifts were 0.32 V off, where 0.25 was allowed and predicting no change gives 0.44. That supports a large change's direction, and not its size. The other quantities are unchecked. No measured shift was compared for Ac. Measured with Gd alone, in other stacks: about −0.35 V from a cap of unknown dose, though +0.11 V without the gate's silicon overlayer (Caraveo-Frescas et al., Applied Physics Letters, 2012).", "limits": "There is no silicon channel, gate metal or fixed charge, and the layer was put at the interface by hand. The potentials have no explicit long-range electrostatics. PET-MAD's energies favour large dipoles more than r²SCAN's do, so it probably exaggerates differences between layers. The slab's free faces can set its gap. The melt's height is fixed by an assumed volume for each oxide, which the added thickness mostly repeats.", "note": "This is one small glass. Its step scatters from glass to glass by 0.6 to 1.2 V, depending on the layer, so only the mean of many is a prediction. A state's shares are of its weight inside VASP's PAW spheres, and another division would give other shares.", "zero_of_the_shifts": "The blank only adds HfO₂ to HfO₂, which should shift nothing, yet its vacuum step lies 0.26 ± 0.05 V from that of the stack with no layer, for an unknown cause. So the zero of these shifts is unsure by about that much, and those from the blank were mostly more negative than the measured ones.", "threshold_shift_of_all_cells_V": {"mean": -0.62, "standard_error": 0.065, "cells": 128, "mean_from_the_stack_with_no_layer": -0.355}, "r2SCAN": {"vacuum_step_hafnia_less_silica_eV": -0.719, "slab_gap_eV": 3.968, "highest_filled_state_shares": {"Si": 0.0, "O": 0.93, "Hf": 0.01, "Ac": 0.04, "Gd": 0.03}, "lowest_empty_state_shares": {"Si": 0.0, "O": 0.14, "Hf": 0.86, "Ac": 0.0, "Gd": 0.0}, "threshold_shift_V": -1.193, "largest_force_left_eV_per_angstrom": 0.09, "dopants": {"Ac": {"effective_coordination_number": 5.75, "oxygen_bond_angstrom": 2.554, "share_of_its_oxygens_on_Si": 0.43, "share_of_its_oxygens_on_Hf": 0.48}, "Gd": {"effective_coordination_number": 4.88, "oxygen_bond_angstrom": 2.277, "share_of_its_oxygens_on_Si": 0.38, "share_of_its_oxygens_on_Hf": 0.38}}, "Si_O_Si_bridges": 43, "oxygens_on_one_Si": 10, "O_O_bonds": 0}, "structure_from_the_learned_potentials": {"cell_angstrom": [10.5, 10.5, 30.0], "elements": "Si Si O O O O Si Si O Si Si Si O O Si O O O O O Si Si Si O Si Si O O Si Si O Si O O O O O Si Si O O O O O O O O O O O Si O Si O O O Si O O O Si O O O O O O O O Si Si O O O O O O O O Hf Hf O Hf Hf O O Hf O O Hf Hf O O O Hf O O O O O O O Hf O O Hf Hf Hf Hf O O Hf Hf O O O Hf Hf O O O O O O Hf O O Hf Hf O O O O Hf O O Hf O O O Hf O Hf O O O Ac Ac Ac Ac O Gd O O Ac O O Ac O O O Gd O O", "tags": "01010001011101111101010101100000111011110001101110110101101000011001101012222211222222211221121212121111111222211221222111212212121221111122111111111111111111111111", "positions_angstrom": [[0.085, 1.847, 6.404], [1.061, 8.169, 9.453], [5.733, 1.923, 9.066], [1.463, 3.06, 11.265], [9.48, 2.924, 5.772], [9.494, 8.159, 6.343], [8.336, 3.964, 6.399], [1.164, 9.301, 12.385], [6.788, 7.422, 6.114], [3.054, 3.202, 11.438], [6.731, 2.129, 10.354], [2.393, 1.462, 13.568], [6.843, 3.628, 5.825], [3.495, 7.178, 12.022], [4.92, 7.534, 11.265], [3.586, 4.614, 11.981], [5.798, 6.202, 11.255], [7.632, 10.01, 12.935], [8.656, 5.58, 6.295], [7.897, 6.358, 15.569], [0.212, 9.227, 6.695], [0.327, 4.221, 11.19], [4.4, 2.756, 8.671], [9.827, 4.11, 12.429], [8.275, 7.118, 6.775], [8.727, 7.157, 9.894], [1.484, 8.96, 10.808], [4.267, 8.167, 5.332], [3.259, 9.254, 6.082], [3.869, 7.798, 8.451], [1.657, 8.867, 5.971], [5.261, 3.991, 6.086], [6.659, 1.454, 15.62], [8.245, 5.829, 10.712], [10.11, 9.902, 12.282], [4.216, 2.88, 5.46], [5.476, 8.87, 11.984], [6.036, 10.279, 12.584], [6.604, 5.823, 14.715], [3.679, 3.168, 9.986], [1.594, 2.156, 5.854], [10.28, 0.24, 6.208], [2.362, 7.375, 8.878], [4.758, 8.01, 9.752], [2.168, 10.449, 12.969], [8.092, 7.309, 8.396], [8.3, 1.852, 9.861], [0.933, 2.107, 13.829], [6.747, 3.63, 11.071], [3.715, 9.208, 7.653], [7.016, 5.19, 11.595], [8.35, 8.418, 10.884], [5.203, 6.975, 6.011], [7.199, 5.254, 13.208], [8.313, 3.641, 7.98], [5.168, 10.449, 13.924], [8.77, 8.941, 12.372], [0.012, 2.103, 8.005], [10.335, 7.136, 9.733], [4.516, 6.73, 7.451], [3.172, 1.799, 6.131], [5.078, 5.465, 5.386], [3.427, 1.845, 7.742], [1.219, 5.62, 11.418], [10.067, 3.856, 9.814], [3.462, 0.288, 5.575], [4.916, 3.97, 7.698], [3.46, 2.054, 12.466], [6.269, 1.059, 11.536], [9.313, 2.744, 8.873], [2.576, 5.822, 12.336], [0.502, 9.185, 8.313], [0.963, 6.36, 19.5], [4.338, 4.248, 22.855], [1.861, 2.493, 24.613], [4.67, 5.998, 24.667], [9.92, 2.491, 24.667], [1.861, 5.996, 24.614], [5.126, 3.635, 20.133], [7.333, 3.115, 16.33], [3.227, 9.495, 23.14], [7.11, 9.497, 24.611], [5.815, 7.744, 24.241], [0.564, 4.24, 24.242], [4.338, 0.746, 22.856], [1.81, 7.746, 22.654], [0.563, 7.742, 24.241], [2.993, 5.972, 21.05], [7.879, 2.475, 20.944], [0.566, 0.741, 24.243], [8.478, 9.494, 23.14], [8.046, 0.64, 18.984], [2.671, 4.051, 18.601], [9.59, 0.742, 22.855], [4.72, 0.728, 15.87], [7.06, 7.742, 22.654], [3.06, 8.204, 18.782], [1.861, 9.493, 24.613], [8.536, 8.015, 18.802], [7.112, 5.997, 24.614], [5.135, 1.014, 19.848], [3.144, 9.554, 21.007], [6.784, 4.552, 20.449], [7.687, 4.069, 18.658], [10.442, 9.902, 17.469], [2.093, 7.702, 20.481], [1.78, 4.47, 20.341], [3.226, 5.997, 23.14], [5.813, 0.744, 24.242], [4.669, 9.494, 24.667], [7.108, 2.493, 24.612], [3.982, 2.526, 19.042], [4.399, 9.71, 19.053], [9.921, 5.992, 24.665], [1.81, 4.244, 22.657], [5.952, 9.173, 20.212], [8.477, 2.491, 23.141], [8.477, 5.992, 23.14], [4.667, 2.498, 24.668], [8.355, 9.538, 21.044], [10.449, 3.921, 19.699], [8.95, 7.889, 13.536], [9.588, 4.24, 22.856], [5.279, 9.963, 17.32], [3.227, 2.497, 23.14], [7.06, 0.744, 22.656], [0.682, 9.222, 20.318], [5.812, 4.246, 24.243], [9.56, 9.739, 19.254], [7.057, 4.246, 22.657], [2.8, 0.66, 18.796], [1.81, 0.747, 22.655], [9.588, 7.743, 22.853], [7.325, 7.639, 20.462], [8.353, 5.96, 21.021], [8.621, 3.492, 14.938], [6.881, 0.534, 20.608], [2.606, 2.499, 20.826], [4.339, 7.746, 22.853], [9.92, 9.492, 24.666], [1.764, 0.582, 20.548], [6.033, 6.304, 19.908], [9.079, 2.531, 19.293], [9.569, 0.472, 15.063], [6.01, 4.531, 15.567], [3.044, 9.756, 15.784], [8.564, 8.98, 15.844], [9.063, 1.891, 13.267], [10.174, 5.783, 14.319], [9.734, 5.71, 17.967], [10.356, 7.41, 16.32], [3.581, 8.135, 14.364], [9.117, 2.491, 17.31], [4.583, 2.396, 17.141], [3.146, 4.692, 16.044], [1.352, 8.085, 13.398], [2.243, 5.642, 13.884], [0.611, 1.661, 16.339], [3.1, 1.789, 15.005], [0.02, 1.148, 19.746], [2.941, 6.983, 16.078], [1.756, 8.484, 17.004], [0.737, 4.488, 16.25], [5.442, 6.908, 14.453]]}, "structure_after_r2SCAN": {"cell_angstrom": [10.5, 10.5, 30.0], "elements": "Si Si O O O O Si Si O Si Si Si O O Si O O O O O Si Si Si O Si Si O O Si Si O Si O O O O O Si Si O O O O O O O O O O O Si O Si O O O Si O O O Si O O O O O O O O Si Si O O O O O O O O Hf Hf O Hf Hf O O Hf O O Hf Hf O O O Hf O O O O O O O Hf O O Hf Hf Hf Hf O O Hf Hf O O O Hf Hf O O O O O O Hf O O Hf Hf O O O O Hf O O Hf O O O Hf O Hf O O O Ac Ac Ac Ac O Gd O O Ac O O Ac O O O Gd O O", "tags": "01010001011101111101010101100000111011110001101110110101101000011001101012222211222222211221121212121111111222211221222111212212121221111122111111111111111111111111", "positions_angstrom": [[0.085, 1.847, 6.404], [1.05, 8.14, 9.442], [5.733, 1.923, 9.066], [1.465, 2.998, 11.204], [9.48, 2.924, 5.772], [9.494, 8.159, 6.343], [8.336, 3.964, 6.399], [1.195, 9.176, 12.386], [6.788, 7.422, 6.114], [3.053, 3.124, 11.397], [6.74, 2.086, 10.352], [2.463, 1.311, 13.469], [6.843, 3.628, 5.825], [3.53, 7.075, 12.005], [4.941, 7.464, 11.253], [3.594, 4.49, 12.041], [5.818, 6.133, 11.209], [7.65, 9.931, 12.887], [8.656, 5.58, 6.295], [7.969, 6.195, 15.594], [0.212, 9.227, 6.695], [0.346, 4.173, 11.166], [4.4, 2.756, 8.671], [9.821, 4.035, 12.372], [8.275, 7.118, 6.775], [8.737, 7.102, 9.882], [1.488, 8.902, 10.794], [4.267, 8.167, 5.332], [3.259, 9.254, 6.082], [3.869, 7.798, 8.451], [1.657, 8.867, 5.971], [5.261, 3.991, 6.086], [6.633, 1.416, 15.643], [8.251, 5.762, 10.662], [10.146, 9.789, 12.292], [4.216, 2.88, 5.46], [5.487, 8.8, 11.981], [6.056, 10.209, 12.565], [6.668, 5.746, 14.702], [3.664, 3.251, 9.939], [1.594, 2.156, 5.854], [10.28, 0.24, 6.208], [2.362, 7.375, 8.878], [4.761, 7.978, 9.748], [2.283, 10.252, 12.961], [8.092, 7.309, 8.396], [8.312, 1.823, 9.841], [0.977, 1.9, 13.681], [6.761, 3.575, 11.066], [3.715, 9.208, 7.653], [7.041, 5.134, 11.579], [8.378, 8.357, 10.871], [5.203, 6.975, 6.011], [7.235, 5.199, 13.184], [8.313, 3.641, 7.98], [5.2, 10.396, 13.909], [8.79, 8.848, 12.373], [0.012, 2.103, 8.005], [10.345, 7.076, 9.683], [4.516, 6.73, 7.451], [3.172, 1.799, 6.131], [5.078, 5.465, 5.386], [3.427, 1.845, 7.742], [1.253, 5.556, 11.428], [10.086, 3.866, 9.771], [3.462, 0.288, 5.575], [4.916, 3.97, 7.698], [3.467, 1.865, 12.283], [6.294, 0.984, 11.502], [9.313, 2.744, 8.873], [2.608, 5.736, 12.365], [0.502, 9.185, 8.313], [0.948, 6.298, 19.496], [4.282, 4.209, 22.796], [1.806, 2.454, 24.554], [4.615, 5.959, 24.608], [9.864, 2.452, 24.608], [1.806, 5.956, 24.554], [5.12, 3.586, 20.08], [7.412, 3.052, 16.267], [3.172, 9.456, 23.081], [7.055, 9.457, 24.552], [5.76, 7.705, 24.182], [0.508, 4.201, 24.183], [4.282, 0.707, 22.797], [1.754, 7.706, 22.595], [0.507, 7.702, 24.182], [2.966, 5.938, 21.025], [7.866, 2.426, 20.92], [0.51, 0.702, 24.184], [8.423, 9.455, 23.08], [8.026, 0.61, 18.95], [2.669, 4.006, 18.611], [9.534, 0.703, 22.796], [4.714, 0.714, 15.856], [7.005, 7.702, 22.595], [3.06, 8.161, 18.774], [1.806, 9.454, 24.554], [8.515, 7.979, 18.767], [7.056, 5.957, 24.555], [5.128, 0.967, 19.79], [3.107, 9.516, 20.982], [6.764, 4.514, 20.382], [7.663, 3.998, 18.64], [10.388, 9.865, 17.449], [2.065, 7.654, 20.431], [1.745, 4.446, 20.298], [3.171, 5.958, 23.081], [5.757, 0.705, 24.183], [4.614, 9.455, 24.608], [7.052, 2.454, 24.552], [3.936, 2.468, 19.042], [4.378, 9.674, 19.02], [9.865, 5.953, 24.606], [1.755, 4.205, 22.598], [5.929, 9.132, 20.17], [8.421, 2.452, 23.082], [8.422, 5.953, 23.08], [4.612, 2.458, 24.609], [8.32, 9.496, 21.001], [10.436, 3.85, 19.709], [8.923, 7.767, 13.513], [9.532, 4.201, 22.797], [5.239, 9.905, 17.293], [3.172, 2.457, 23.08], [7.004, 0.704, 22.596], [0.668, 9.166, 20.249], [5.757, 4.206, 24.184], [9.541, 9.709, 19.211], [7.002, 4.206, 22.598], [2.772, 0.604, 18.785], [1.755, 0.707, 22.596], [9.533, 7.704, 22.794], [7.296, 7.602, 20.387], [8.297, 5.931, 20.995], [8.68, 3.353, 14.873], [6.863, 0.494, 20.551], [2.592, 2.441, 20.812], [4.283, 7.707, 22.794], [9.864, 9.452, 24.607], [1.728, 0.53, 20.503], [6.037, 6.256, 19.805], [9.069, 2.481, 19.268], [9.533, 0.362, 15.007], [6.046, 4.444, 15.522], [3.019, 9.786, 15.756], [8.551, 8.875, 15.853], [9.082, 1.76, 13.165], [10.236, 5.696, 14.278], [9.711, 5.618, 17.895], [10.4, 7.337, 16.288], [3.654, 8.118, 14.339], [9.149, 2.492, 17.303], [4.479, 2.324, 17.134], [3.241, 4.644, 16.067], [1.367, 7.926, 13.354], [2.299, 5.554, 13.911], [0.617, 1.637, 16.217], [3.194, 1.763, 14.856], [-0.016, 1.087, 19.74], [3.041, 6.986, 16.057], [1.752, 8.45, 16.963], [0.792, 4.367, 16.228], [5.56, 6.888, 14.444]]}, "run_times": ["melt and quench of 2 cells with the learned potential PET-MAD, 64 runs (164 atoms): 2,941 to 5,178 s each on 4 vCPUs (AMD EPYC, Intel Xeon).", "r²SCAN relaxation in VASP, 128 runs (164 atoms): 1,108 to 4,688 s each on 16 vCPUs (AMD EPYC, Intel Xeon).", "HSE06 single point in VASP, 4 runs (164 atoms): 1,620 to 2,258 s each on 16 vCPUs (AMD EPYC, Intel Xeon)."]}